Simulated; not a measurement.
{"formula": "WS2", "space_group": "R3m", "property": "relaxed structure and formation energy", "method": {"name": "r²SCAN+rVV10", "program": "our DFT code", "known_error": "On layered crystals in our tests, it missed measured formation enthalpies by 0.08 eV per atom and volumes by 1.9% on average. Its competing phases and elements may have used one too. Put on one zero, their energies agreed within 0.13 meV per atom in nine of ten, but about one magnetic run in fifty ended in another state."}, "notes": ["A learned potential took the relaxation's first steps, and DFT finished it. No distortion of lower symmetry was looked for, except any that an order of spins or orbitals brings, so the crystal may be unstable against one.", "The values with spin–orbit coupling rest on a further run, with no atom moved. All the others leave it out. In our tests on six compounds, our DFT code and VASP differed by 0.01 eV per atom on average in the coupling's effect on the formation energy.", "The hull is built from a list of measured and predicted phases of these elements, in the same method. Most of those were relaxed by a learned potential and then loosely by DFT, which in a few left the potential's cell as it was.", "In our tests the cohesive energies of 22 transition metals missed by 0.4 eV per atom on average, and a compound carries its elements' errors in proportion.", "A label such as S1 counts that element's sites, in the structure's order.", "The formation energy is relative to bcc W and orthorhombic S₈.", "The list of phases keeps few compounds that are far from stable, so others may well be bound, and the lowest mixture would then be lower.", "The gap in r²SCAN+rVV10 is typically 20 to 30% too narrow, by our tests.", "With spin–orbit coupling a gap in r²SCAN+rVV10 is usually too narrow, so it needn't be nearer the real one than the gap without."], "values": {"formation_energy_eV_per_atom": -0.915, "energy_above_hull_meV_per_atom": 0, "cohesive_energy_eV_per_atom": 5.77, "band_gap_eV": 1.16, "gap_is_direct": false, "least_direct_gap_eV": 1.97, "density_g_per_cm3": 7.58, "volume_Å3_per_atom": 18.12, "magnetic_order": "none", "formation_energy_with_spin_orbit_eV_per_atom": -0.891, "band_gap_with_spin_orbit_eV": 1.03, "least_direct_gap_with_spin_orbit_eV": 1.7, "dimensions_of_bonding": 2, "is_polar": true, "nearest_neighbours_Å": {"W–S": 2.41}, "neighbours": {"W": "6 S at 2.41 Å and 6 W at 3.17 Å [WS₆ trigonal prism]", "S1": "3 W at 2.41 Å", "S2": "3 W at 2.41 Å"}, "lowest_mixture_of_other_formulas": [{"formula": "S", "share_of_atoms": 0.667}, {"formula": "W", "share_of_atoms": 0.333}], "energy_above_that_mixture_meV_per_atom": -915}, "measured": ["Measured at an unlisted temperature: a = 3.158 Å and c = 18.490 Å (Schutte et al., Journal of Solid State Chemistry, 1987; COD 9012192). The relaxed volume is 2.1% larger. In the measured cell, the relaxed fractional coordinates put every atom within 0.03 Å of its measured place.", "Measured on WS2 (P63/mmc): cohesive energy 5.78 eV per atom.", "Measured on WS2 (P63/mmc): cohesive energy 5.71 eV per atom (heats of formation).", "Measured: density 7.73 g/cm³ (3R).", "Measured on WS2 (P63/mmc): formation enthalpy -259.4 kJ/mol (thermochemical tables).", "Measured on WS2 (C7, P63/mmc): formation enthalpy -259.4 kJ/mol (298.15 K).", "Measured: optical gap 2.07 eV (3R).", "Measured: smallest direct gap 2.06 eV (3R, 77 K, A exciton transition energy, exciton binding not added).", "Measured: volume 17.74 Å³/atom (diffraction)."], "structure": {"cell": {"a": 3.172, "c": 18.714}, "sites": [["W", "3a", 0, 0, 0], ["S", "3a", 0, 0, 0.2499], ["S", "3a", 0, 0, 0.4168]], "relaxed_in": "r²SCAN+rVV10", "before_relaxation": {"source": "a measured one from the Crystallography Open Database", "space_group": "R3m", "cell": {"a": 3.158, "c": 18.49}, "sites": [["W", "3a", 0, 0, 0], ["S", "3a", 0, 0, 0.2497], ["S", "3a", 0, 0, 0.419]]}}, "notes_on_the_results": {"notes": ["Through its 6 S, W shares edges with 6 W.", "The strongest bonds, judged by their lengths, form layers, and the shortest contact between those is S–S at 3.61 Å.", "Another structure of this formula, a measured one (COD 9012191) in space group P6_3/mmc, lies 1 meV per atom below the crystal, which counts as a tie, and has nearly the same volume.", "The relaxed crystal is itself among the listed phases, one from the Materials Project, and the Materials Project or the COD lists a sample in its space group.", "No moments survive from a start with parallel spins.", "The band gap is indirect, from the zone-boundary point k = (0, 0, 1.5) to a point near k = (0.17, 0.17, 0). The least direct gap lies at a point near k = (0.33, 0.33, 0). Here k is in the reciprocal axes of the conventional cell."]}, "run_times": {"relaxation_and_ground_state": ["Our DFT code, r²SCAN+rVV10 single point, 2 runs (3 atoms): 2 s (108 k-points) and 14 s (196 k-points, spin-polarised) on 4 vCPUs (AMD EPYC).", "Our DFT code, r²SCAN+rVV10 relaxation, 2 runs (3 atoms): 5 s (722 k-points, 4 steps) and 8 s (196 k-points, 7 steps) on 4 vCPUs.", "Our DFT code, r²SCAN+rVV10 single point with band energies, 2 runs (3 atoms, 196 k-points): 3 s (bands at 37 k-points) and 4 s (bands at 151 k-points) on 4 vCPUs (AMD EPYC).", "Our DFT code, r²SCAN+rVV10+SOC single point with band energies, 2 runs (3 atoms, 108 k-points): 3 s (bands at 11 k-points) and 3 s (with a search for the band edges over many further k-points) on 4 vCPUs (AMD EPYC).", "Together these used 2.8 vCPU-minutes."]}}